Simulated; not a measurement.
{"formula": "Cr2SiO6", "space_group": "Pnnm", "property": "plasma frequency and Fermi velocity", "method": {"name": "r²SCAN+U (U = 1 eV on Cr)", "program": "The DFT code and BoltzTraP2 26.3.1", "known_error": "In our tests on 28 metals, its plasma frequencies missed the measured ones by 13% in the median and were mostly too high, most of all in the magnets Fe and FeSn, at 1.7 and 2.6 times the measured."}, "notes": ["BoltzTraP2 interpolated the bands from 3654 irreducible k-points. The sums over the Fermi surface are at 300 K, without spin–orbit coupling. The plasma frequency is Drude's, unscreened. All electrons are taken to have one mean free path λ, which isn't calculated. Correlations that make electrons heavier are left out.", "These figures depend on the U, and this method can leave a real Mott insulator metallic.", "These are the figures of the magnetic order that is given, and can change much with that order.", "The remaining notes are on the crystal's structure and ground state.", "r²SCAN+U can choose the wrong magnetic order, or give one to a crystal that really has none."], "caution": "Some of these results are doubtful; see the notes after them.", "structure": {"cell": {"a": 4.515, "b": 4.783, "c": 7.898}, "sites": [["Cr", "4e", 0, 0, 0.1885], ["Si", "2c", 0, 0.5, 0], ["O", "4g", 0.1906, 0.1857, 0], ["O", "8h", 0.2216, 0.6539, 0.163]], "relaxed_in": "r²SCAN+U (U = 1 eV on Cr)", "starting_structure": "a calculated one from the Open Quantum Materials Database"}, "values": {"plasma_frequency_eV": 0.64, "rms_fermi_velocity_1e5_m_per_s": 1.68, "resistivity_times_mean_free_path_1e-16_ohm_m2": 218, "lowest_plasma_frequency_eV": 0.51, "highest_plasma_frequency_eV": 0.81, "resistivity_times_mean_free_path_along_best_axis_1e-16_ohm_m2": 153, "resistivity_times_mean_free_path_along_worst_axis_1e-16_ohm_m2": 279, "spin_polarisation_of_current_percent": 100}, "ground_state": {"method": "r²SCAN+U", "program": "dft", "energy_above_hull_meV_per_atom": 95, "magnetic_order": "ferromagnetic"}, "notes_on_the_results": {"notes": ["The plasma frequency is 0.81 eV along a, 0.56 along c and 0.51 along b, with a root mean square of 0.64.", "The resistivity times λ is 153 × 10⁻¹⁶ Ω m² along a, 276 along c and 279 along b, with a harmonic mean of 218.", "The mean plasma frequency is 0.64 eV for the majority spin and 0.00 eV for the minority spin, which add in squares. In these sums the two spins have 0.05 and 0.00 states per eV and atom. With one relaxation time, the current's spin polarisation is 100%, in favour of the majority spin.", "In this method it has few carriers, whose number rests on a slight overlap of the bands, so these figures are only rough.", "The remaining notes are on the crystal's structure and ground state.", "The crystal comes out as a metal with its U, which suits insulators: a U favours moments, and an order of charges or orbitals that would open a gap can be missed."]}, "run_times": {"this_property": ["r²SCAN+U single point with band energies, 17 runs (18 atoms, 576 k-points, spin-polarised): from 18 s (bands at 90 k-points) to 2.2 min (bands at 320 k-points) on 16 vCPUs, summing to 14 min.", "BoltzTraP2, band interpolation and Boltzmann transport, 4 runs (18 atoms, 7 bands): from 3 s (90 irreducible k-points) to 10 s (1,364 irreducible k-points) on 4 vCPUs (AMD EPYC), summing to 20 s.", "BoltzTraP2, band interpolation and Boltzmann transport (18 atoms, 7 bands, 3,654 irreducible k-points): 43 s on 32 vCPUs (Intel Xeon).", "Together these used 4.1 vCPU-hours."]}}